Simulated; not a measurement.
{"formula": "SiC", "space_group": "P6_3mc", "property": "point defect", "of": {"defect": "B on Si's site"}, "method": {"name": "HSE06 supercell at one k-point, with the atoms relaxed from where r²SCAN left them after a search in PBEsol, and corrected for its size, with r²SCAN's changes of energy in a larger supercell of 156 atoms", "program": "VASP 6.6.1, with our DFT code for the band gap and the permittivities, and pydefect 0.10.1 for the correction", "known_error": "Only two deep acceptors' levels were checked, which were 0.06 and 0.13 eV deeper than measured; those tests had no larger supercell and no relaxation in the hybrid."}, "notes": ["Charges from +1 to −1 were calculated, in a supercell of 64 atoms whose images lie 9.6 Å apart. There, at one mean-value k-point, away from Γ, VASP relaxed eight defect structures with PBEsol, and then, with r²SCAN, the best at each charge that the defect held. A relaxation stops, often at its first step in the second functional, once it is predicted to gain under 4 meV more in the first or 8 meV in the second, and that gain is counted. One that runs out of steps may have up to 50 meV left. The size correction (after Kumagai and Oba) uses a static permittivity of 9.6 to 10.7 by axis.", "Only the nearest neighbours are listed, so longer bonds may be left out.", "The remaining notes are on the crystal's structure and ground state.", "The gap in r²SCAN is typically 20 to 30% too narrow, by our tests."], "caution": "Some of these results are doubtful; see the notes after them.", "structure": {"cell": {"a": 3.075, "c": 5.048}, "sites": [["Si", "2b", "1/3", "2/3", 0], ["C", "2b", "1/3", "2/3", 0.3758]], "relaxed_in": "r²SCAN", "starting_structure": "a measured one from the Crystallography Open Database"}, "values": {"host_band_gap_eV": 3.16, "stable_charges": [0, -1], "transition_levels": [{"charges": "0/-1", "above_valence_band_eV": null, "below_conduction_band_eV": null}]}, "ground_state": {"method": "r²SCAN", "program": "our DFT code", "energy_above_hull_meV_per_atom": 0, "magnetic_order": "none"}, "notes_on_the_results": {"notes": ["VASP then relaxed the perfect cell and two of the defect's structures in HSE06, on the same lattice. The perfect cell's atoms hardly moved. The valence-band top is the perfect cell's highest level, moved by r²SCAN's step from its k-point to the true top, and the gap of 3.2 eV is HSE06's by our DFT code.", "A carrier is widely spread in the hybrid. In so small a cell its exchange with itself and the size correction then make its level too deep, so that isn't settled. In our tests such acceptors came out 0.15 to 0.35 eV deeper than measured.", "With r²SCAN, VASP also relaxed the states that are stable or nearly so in a larger supercell, of 156 atoms whose images lie 12.2 Å apart, and corrected them likewise. That changed their energies by −0.04 eV at −1. HSE06 wasn't run in that cell, and its energies at those charges are given the same changes.", "As the Fermi level rises through the gap, the defect's charge goes from 0 to −1. (0/−1) isn't settled, and came out 0.34 eV above the valence-band top and 2.82 eV below the conduction-band bottom. No positive state was found to be stable in the gap.", "Counting from the valence-band top, the study from r²SCAN's energies, in the same gap, has (0/−1) shallow, about 0.16 eV from the valence-band top by a hydrogen-like model.", "At a charge of −1, it has 4 C at 1.75 Å, where Si had 4 C at 1.89 Å. At a charge of 0, with one unpaired electron, it has 4 C at 1.74 to 1.80 Å, where Si had 4 C at 1.89 Å.", "The defect's own relaxation in HSE06 gained 0.01 eV at 0 and 0.00 eV at −1. At a charge of 0 a carrier has a wide orbital, which in so small a cell gains up to 0.20 eV too much by exchange with itself, so it may be bound that much less.", "The following capture's numbers are only for information, and aren't settled, since its level isn't. At a charge of 0 the defect can capture an electron from the conduction-band bottom, which frees 2.82 eV. The atoms then move, by 0.3 amu^½ Å in mass-weighted distance, and give 0.13 eV to phonons, so the emission peaks at 2.69 eV. Of that relaxation, 0.09 eV is the correction for the cell's size, mostly for the ions' polarisation beyond it. The motion and its forces are only those within the cell. They relax too little within the cell for the phonons' energy to be told from noise, but by a classical estimate the band is 0.20 eV wide at half its height at 300 K. As it came, that energy is 92 meV, for a Huang–Rhys factor of 1.5, which is only for information. The two states' parabolas cross 13.6 eV up, which is the classical barrier to capture without light. Any error in HSE06's gap passes into these energies.", "HSE06 often makes so wide a gap too narrow, by a few tenths of an eV or, in the widest, by over 2 eV, so levels may lie further from one edge or both than is given, and one just inside the true gap may be missed.", "Another form of this crystal is 4 meV per atom lower, so this one may be unstable to a distortion that this supercell can't hold.", "The remaining notes are on the crystal's structure and ground state.", "Another structure of this formula is level with the crystal within the error of its estimate. The estimate rests on a stored DFT result in VASP's r²SCAN, shifted by a fit to the scale of our DFT code's r²SCAN. Only the shift depends on a structure that a learned potential relaxed."]}, "run_times": {"this_property": ["Our DFT code, r²SCAN single point (4 atoms, 320 k-points): 3 s on 4 vCPUs (AMD EPYC).", "Our DFT code, HSE06 single point with band energies (4 atoms, 320 k-points, bands at 1 k-point): 7 s on 16 vCPUs (AMD EPYC).", "Our DFT code, r²SCAN single point with band energies (4 atoms, 600 k-points, bands at 4 k-points): 3 s on 4 vCPUs (AMD EPYC).", "Our DFT code, r²SCAN DFPT Γ-point phonons, permittivity and Born charges with their ground state (4 atoms, 320 k-points, 320-point k-mesh for the density and further k-points of its own for the field's response): 12 s on 4 vCPUs (AMD EPYC).", "pydefect, finite-size charge corrections, 11 runs: 2 s each on 4 vCPUs, summing to 22 s.", "Its runs, timed or not, include those on the perfect crystal, and the semilocal search for the defect's structures."]}}